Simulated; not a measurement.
{"series": "on α-cristobalite SiO₂(101) with 4.9 single silanols per nm²: first SiMe₃(NMe₂) binds at O–H and loses NMe₂ as HNMe₂; and in this step M(NMe₂)₄ displaces the grafted silyl group, which leaves with NMe₂", "what_changes": "the central atom M", "about": "These values are gathered from the members' own records, and the series may have further members that aren't given here. A pair of members is compared in the methods that have both. The methods disagree on it if two put it in opposite orders, each by more than any stated margin, and it's otherwise too close to tell if one is within that margin. Signs are counted likewise. A percentage is null where the mean size is within the margin. Agreement between methods doesn't show that they're right.", "quantities": [{"quantity": "the barrier from the lowest earlier minimum on the surface to the saddle, in eV", "methods_and_checks": ["Plane-wave PAW DFT on slabs in the DFT code, with no zero-point terms. A learned potential proposed the structures, r²SCAN+rVV10 converged them, and any other method is a single point on those. This sort of step hasn't been checked against measurements. Where 17 of our saddles' energies from the gas were set against experiments, mostly for small molecules on silicon and metals, r²SCAN+rVV10 was off by 0.38 eV on average (70% of their mean size), and too low in 16. On the same structures the error was 0.30 eV (55%) in rev-vdW-DF2, 0.28 eV (51%) in RPBE. RPBE has no dispersion term, so can put a state that dispersion binds, as it does a large adsorbed molecule, far too high. The methods' agreement is therefore also counted without it."], "members": [{"member": "Sn", "note": "Its own record lists a doubt.", "r²SCAN+rVV10": 2.23, "HSE06-D3(BJ)": 2.51, "rev-vdW-DF2": 2.27, "RPBE": 3.31, "ωB97M-V": 2.2}, {"member": "Zr", "note": "Its own record lists a doubt. Its saddle is very loose, or another motion's.", "r²SCAN+rVV10": 1.8, "HSE06-D3(BJ)": 2.02, "rev-vdW-DF2": 1.95, "RPBE": 2.95, "ωB97M-V": 1.76}], "agreement": {"margin": 0.03, "all methods but RPBE": {"on_each_member's_sign": {"agree": 2, "disagree": 0}, "on_each_pair's_order": {"agree": 1, "disagree": 0}}, "all methods": {"on_each_member's_sign": {"agree": 2, "disagree": 0}, "on_each_pair's_order": {"agree": 1, "disagree": 0}}, "HSE06-D3(BJ) against r²SCAN+rVV10": {"on_each_member's_sign": {"agree": 2, "disagree": 0}, "on_each_pair's_order": {"agree": 1, "disagree": 0}, "mean_difference": 0.25, "mean_absolute_difference_as_percent_of_the_mean_size": 12.4, "mean_absolute_difference_in_changes_between_members_as_percent_of_their_mean_size": 14.0}, "rev-vdW-DF2 against r²SCAN+rVV10": {"on_each_member's_sign": {"agree": 2, "disagree": 0}, "on_each_pair's_order": {"agree": 1, "disagree": 0}, "mean_difference": 0.095, "mean_absolute_difference_as_percent_of_the_mean_size": 4.7, "mean_absolute_difference_in_changes_between_members_as_percent_of_their_mean_size": 25.6}, "ωB97M-V against r²SCAN+rVV10": {"on_each_member's_sign": {"agree": 2, "disagree": 0}, "on_each_pair's_order": {"agree": 1, "disagree": 0}, "mean_difference": -0.035, "mean_absolute_difference_as_percent_of_the_mean_size": 1.7, "mean_absolute_difference_in_changes_between_members_as_percent_of_their_mean_size": 2.3}, "RPBE against r²SCAN+rVV10": {"on_each_member's_sign": {"agree": 2, "disagree": 0}, "on_each_pair's_order": {"agree": 1, "disagree": 0}, "mean_difference": 1.12, "mean_absolute_difference_as_percent_of_the_mean_size": 55.3, "mean_absolute_difference_in_changes_between_members_as_percent_of_their_mean_size": 16.3}}}, {"quantity": "the largest rise on the whole way from the reactants to the products, any desorption included, in eV", "methods_and_checks": ["Plane-wave PAW DFT on slabs in the DFT code, with no zero-point terms. A learned potential proposed the structures, r²SCAN+rVV10 converged them, and any other method is a single point on those. This sort of step hasn't been checked against measurements. Where 17 of our saddles' energies from the gas were set against experiments, mostly for small molecules on silicon and metals, r²SCAN+rVV10 was off by 0.38 eV on average (70% of their mean size), and too low in 16. On the same structures the error was 0.30 eV (55%) in rev-vdW-DF2, 0.28 eV (51%) in RPBE. RPBE has no dispersion term, so can put a state that dispersion binds, as it does a large adsorbed molecule, far too high. The methods' agreement is therefore also counted without it."], "members": [{"member": "Sn", "note": "Its own record lists a doubt.", "r²SCAN+rVV10": 2.23, "HSE06-D3(BJ)": 2.51, "rev-vdW-DF2": 2.27, "RPBE": 3.46, "ωB97M-V": 2.2}, {"member": "Zr", "note": "Its own record lists a doubt. Its saddle is very loose, or another motion's.", "r²SCAN+rVV10": 1.8, "HSE06-D3(BJ)": 2.02, "rev-vdW-DF2": 1.95, "RPBE": 3.45, "ωB97M-V": 1.76}], "agreement": {"margin": 0.03, "all methods but RPBE": {"on_each_member's_sign": {"agree": 2, "disagree": 0}, "on_each_pair's_order": {"agree": 1, "disagree": 0}}, "all methods": {"on_each_member's_sign": {"agree": 2, "disagree": 0}, "on_each_pair's_order": {"agree": 0, "disagree": 0, "too_close_to_tell": 1}}, "HSE06-D3(BJ) against r²SCAN+rVV10": {"on_each_member's_sign": {"agree": 2, "disagree": 0}, "on_each_pair's_order": {"agree": 1, "disagree": 0}, "mean_difference": 0.25, "mean_absolute_difference_as_percent_of_the_mean_size": 12.4, "mean_absolute_difference_in_changes_between_members_as_percent_of_their_mean_size": 14.0}, "rev-vdW-DF2 against r²SCAN+rVV10": {"on_each_member's_sign": {"agree": 2, "disagree": 0}, "on_each_pair's_order": {"agree": 1, "disagree": 0}, "mean_difference": 0.095, "mean_absolute_difference_as_percent_of_the_mean_size": 4.7, "mean_absolute_difference_in_changes_between_members_as_percent_of_their_mean_size": 25.6}, "ωB97M-V against r²SCAN+rVV10": {"on_each_member's_sign": {"agree": 2, "disagree": 0}, "on_each_pair's_order": {"agree": 1, "disagree": 0}, "mean_difference": -0.035, "mean_absolute_difference_as_percent_of_the_mean_size": 1.7, "mean_absolute_difference_in_changes_between_members_as_percent_of_their_mean_size": 2.3}, "RPBE against r²SCAN+rVV10": {"on_each_member's_sign": {"agree": 2, "disagree": 0}, "on_each_pair's_order": {"agree": 0, "disagree": 0, "too_close_to_tell": 1}, "mean_difference": 1.44, "mean_absolute_difference_as_percent_of_the_mean_size": 71.5, "mean_absolute_difference_in_changes_between_members_as_percent_of_their_mean_size": 97.7}}}, {"quantity": "the saddle's energy from the gas, in eV", "methods_and_checks": ["Plane-wave PAW DFT on slabs in the DFT code, with no zero-point terms. A learned potential proposed the structures, r²SCAN+rVV10 converged them, and any other method is a single point on those. This sort of step hasn't been checked against measurements. Where 17 of our saddles' energies from the gas were set against experiments, mostly for small molecules on silicon and metals, r²SCAN+rVV10 was off by 0.38 eV on average (70% of their mean size), and too low in 16. On the same structures the error was 0.30 eV (55%) in rev-vdW-DF2, 0.28 eV (51%) in RPBE. RPBE has no dispersion term, so can put a state that dispersion binds, as it does a large adsorbed molecule, far too high. The methods' agreement is therefore also counted without it."], "members": [{"member": "Sn", "note": "Its own record lists a doubt.", "r²SCAN+rVV10": 0.91, "HSE06-D3(BJ)": 1.16, "rev-vdW-DF2": 1.03, "RPBE": 3.46, "ωB97M-V": 0.95}, {"member": "Zr", "note": "Its own record lists a doubt. Its saddle is very loose, or another motion's.", "r²SCAN+rVV10": 0.77, "HSE06-D3(BJ)": 0.93, "rev-vdW-DF2": 1.06, "RPBE": 3.45, "ωB97M-V": 0.73}], "agreement": {"margin": 0.03, "all methods but RPBE": {"on_each_member's_sign": {"agree": 2, "disagree": 0}, "on_each_pair's_order": {"agree": 0, "disagree": 0, "too_close_to_tell": 1}}, "all methods": {"on_each_member's_sign": {"agree": 2, "disagree": 0}, "on_each_pair's_order": {"agree": 0, "disagree": 0, "too_close_to_tell": 1}}, "HSE06-D3(BJ) against r²SCAN+rVV10": {"on_each_member's_sign": {"agree": 2, "disagree": 0}, "on_each_pair's_order": {"agree": 1, "disagree": 0}, "mean_difference": 0.205, "mean_absolute_difference_as_percent_of_the_mean_size": 24.4, "mean_absolute_difference_in_changes_between_members_as_percent_of_their_mean_size": 64.3}, "rev-vdW-DF2 against r²SCAN+rVV10": {"on_each_member's_sign": {"agree": 2, "disagree": 0}, "on_each_pair's_order": {"agree": 0, "disagree": 0, "too_close_to_tell": 1}, "mean_difference": 0.205, "mean_absolute_difference_as_percent_of_the_mean_size": 24.4, "mean_absolute_difference_in_changes_between_members_as_percent_of_their_mean_size": 121.4}, "ωB97M-V against r²SCAN+rVV10": {"on_each_member's_sign": {"agree": 2, "disagree": 0}, "on_each_pair's_order": {"agree": 1, "disagree": 0}, "mean_difference": 0.0, "mean_absolute_difference_as_percent_of_the_mean_size": 4.8, "mean_absolute_difference_in_changes_between_members_as_percent_of_their_mean_size": 57.1}, "RPBE against r²SCAN+rVV10": {"on_each_member's_sign": {"agree": 2, "disagree": 0}, "on_each_pair's_order": {"agree": 0, "disagree": 0, "too_close_to_tell": 1}, "mean_difference": 2.62, "mean_absolute_difference_as_percent_of_the_mean_size": 311.3, "mean_absolute_difference_in_changes_between_members_as_percent_of_their_mean_size": 92.9}}}, {"quantity": "the adsorption energy, in eV", "methods_and_checks": ["Plane-wave PAW DFT on slabs in the DFT code, with no zero-point terms. A learned potential proposed the structures, r²SCAN+rVV10 converged them, and any other method is a single point on those. This sort of step hasn't been checked against measurements. Where 17 of our saddles' energies from the gas were set against experiments, mostly for small molecules on silicon and metals, r²SCAN+rVV10 was off by 0.38 eV on average (70% of their mean size), and too low in 16. On the same structures the error was 0.30 eV (55%) in rev-vdW-DF2, 0.28 eV (51%) in RPBE. RPBE has no dispersion term, so can put a state that dispersion binds, as it does a large adsorbed molecule, far too high. The methods' agreement is therefore also counted without it."], "members": [{"member": "Sn", "note": "Its own record lists a doubt.", "r²SCAN+rVV10": -1.32, "HSE06-D3(BJ)": -1.35, "rev-vdW-DF2": -1.24, "RPBE": 0.15, "ωB97M-V": -1.26}, {"member": "Zr", "note": "Its own record lists a doubt.", "r²SCAN+rVV10": -1.03, "HSE06-D3(BJ)": -1.08, "rev-vdW-DF2": -0.89, "RPBE": 0.51, "ωB97M-V": -1.03}], "agreement": {"margin": 0.03, "all methods but RPBE": {"on_each_member's_sign": {"agree": 2, "disagree": 0}, "on_each_pair's_order": {"agree": 1, "disagree": 0}}, "all methods": {"on_each_member's_sign": {"agree": 0, "disagree": 2}, "on_each_pair's_order": {"agree": 1, "disagree": 0}}, "HSE06-D3(BJ) against r²SCAN+rVV10": {"on_each_member's_sign": {"agree": 2, "disagree": 0}, "on_each_pair's_order": {"agree": 1, "disagree": 0}, "mean_difference": -0.04, "mean_absolute_difference_as_percent_of_the_mean_size": 3.4, "mean_absolute_difference_in_changes_between_members_as_percent_of_their_mean_size": 6.9}, "rev-vdW-DF2 against r²SCAN+rVV10": {"on_each_member's_sign": {"agree": 2, "disagree": 0}, "on_each_pair's_order": {"agree": 1, "disagree": 0}, "mean_difference": 0.11, "mean_absolute_difference_as_percent_of_the_mean_size": 9.4, "mean_absolute_difference_in_changes_between_members_as_percent_of_their_mean_size": 20.7}, "ωB97M-V against r²SCAN+rVV10": {"on_each_member's_sign": {"agree": 2, "disagree": 0}, "on_each_pair's_order": {"agree": 1, "disagree": 0}, "mean_difference": 0.03, "mean_absolute_difference_as_percent_of_the_mean_size": 2.6, "mean_absolute_difference_in_changes_between_members_as_percent_of_their_mean_size": 20.7}, "RPBE against r²SCAN+rVV10": {"on_each_member's_sign": {"agree": 0, "disagree": 2}, "on_each_pair's_order": {"agree": 1, "disagree": 0}, "mean_difference": 1.5, "mean_absolute_difference_as_percent_of_the_mean_size": 128.1, "mean_absolute_difference_in_changes_between_members_as_percent_of_their_mean_size": 24.1}}}, {"quantity": "the reaction energy, in eV", "methods_and_checks": ["Plane-wave PAW DFT on slabs in the DFT code, with no zero-point terms. A learned potential proposed the structures, r²SCAN+rVV10 converged them, and any other method is a single point on those. This sort of step hasn't been checked against measurements. Where 17 of our saddles' energies from the gas were set against experiments, mostly for small molecules on silicon and metals, r²SCAN+rVV10 was off by 0.38 eV on average (70% of their mean size), and too low in 16. On the same structures the error was 0.30 eV (55%) in rev-vdW-DF2, 0.28 eV (51%) in RPBE. RPBE has no dispersion term, so can put a state that dispersion binds, as it does a large adsorbed molecule, far too high. The methods' agreement is therefore also counted without it."], "members": [{"member": "Sn", "note": "Its own record lists a doubt.", "r²SCAN+rVV10": -0.49, "HSE06-D3(BJ)": -0.45, "rev-vdW-DF2": -0.44, "RPBE": 0.09, "ωB97M-V": -0.4}, {"member": "Zr", "note": "Its own record lists a doubt.", "r²SCAN+rVV10": -0.89, "HSE06-D3(BJ)": -0.83, "rev-vdW-DF2": -0.78, "RPBE": -0.11, "ωB97M-V": -0.91}], "agreement": {"margin": 0.03, "all methods but RPBE": {"on_each_member's_sign": {"agree": 2, "disagree": 0}, "on_each_pair's_order": {"agree": 1, "disagree": 0}}, "all methods": {"on_each_member's_sign": {"agree": 1, "disagree": 1}, "on_each_pair's_order": {"agree": 1, "disagree": 0}}, "HSE06-D3(BJ) against r²SCAN+rVV10": {"on_each_member's_sign": {"agree": 2, "disagree": 0}, "on_each_pair's_order": {"agree": 1, "disagree": 0}, "mean_difference": 0.05, "mean_absolute_difference_as_percent_of_the_mean_size": 7.2, "mean_absolute_difference_in_changes_between_members_as_percent_of_their_mean_size": 5.0}, "rev-vdW-DF2 against r²SCAN+rVV10": {"on_each_member's_sign": {"agree": 2, "disagree": 0}, "on_each_pair's_order": {"agree": 1, "disagree": 0}, "mean_difference": 0.08, "mean_absolute_difference_as_percent_of_the_mean_size": 11.6, "mean_absolute_difference_in_changes_between_members_as_percent_of_their_mean_size": 15.0}, "ωB97M-V against r²SCAN+rVV10": {"on_each_member's_sign": {"agree": 2, "disagree": 0}, "on_each_pair's_order": {"agree": 1, "disagree": 0}, "mean_difference": 0.035, "mean_absolute_difference_as_percent_of_the_mean_size": 8.0, "mean_absolute_difference_in_changes_between_members_as_percent_of_their_mean_size": 27.5}, "RPBE against r²SCAN+rVV10": {"on_each_member's_sign": {"agree": 1, "disagree": 1}, "on_each_pair's_order": {"agree": 1, "disagree": 0}, "mean_difference": 0.68, "mean_absolute_difference_as_percent_of_the_mean_size": 98.6, "mean_absolute_difference_in_changes_between_members_as_percent_of_their_mean_size": 50.0}}}]}